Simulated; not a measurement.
{"series": "Gases in amorphous GeSe₂", "what_changes": "the gas", "about": "These values are gathered from the members' own records, and the series may have further members that aren't given here. A pair of members is compared in the methods that have both. The methods disagree on it if two put it in opposite orders, each by more than any stated margin, and it's otherwise too close to tell if one is within that margin. Signs are counted likewise. A percentage is null where the mean size is within the margin. Agreement between methods doesn't show that they're right.", "quantities": [{"quantity": "the energy of solution at the lowest site, above the free gas, in eV", "methods_and_checks": ["Plane-wave PAW DFT in VASP 6.6.1, at Γ, as medians over up to five periodic amorphous cells of about 100 to 150 atoms, each with one whole, neutral molecule or atom of the gas. The cells were quenched by a learned potential, or built by bond switching with an assumed chemistry, and then relaxed by DFT. A learned potential proposed the sites and paths, with N₂ standing in for O₂ and NO, and r²SCAN+rVV10 converged those that decide. The other methods are single points at its structures, and r²SCAN alone lacks long-range dispersion. There is no zero-point or thermal term. Only the whole gas is followed. One that reacts with a film may be held more tightly, or pass through in another form, which these values leave out. r²SCAN+rVV10's medians, with zero-point energy, were compared with measurements by marks that were set beforehand. For He, Ne, H₂, O₂, Ar and N₂ in plain, melt-quenched amorphous SiO₂ they're 0.07 eV from silica glass's heats of solution on average, and five bind too strongly. That passes the mark of 0.1 eV, but is 64% of their mean size, so it shows little more than that they're small. SiO₂ of ordinary density that was built by bond switching does the same. No other member was checked."], "members": [{"member": "He", "note": "In 5 of 5 cells, r²SCAN+rVV10 gives -0.02, -0.03, -0.03, -0.02 and -0.02.", "rev-vdW-DF2": -0.03, "PBE0-D3(BJ)": -0.03}, {"member": "Ne", "note": "In 5 of 5 cells, r²SCAN+rVV10 gives -0.13, -0.13, -0.12, -0.13 and -0.12.", "r²SCAN+rVV10": -0.13, "PBE0-D3(BJ)": -0.07, "r²SCAN": -0.05}, {"member": "Kr", "note": "In 5 of 5 cells, r²SCAN+rVV10 gives -0.17, -0.25, -0.27, -0.16 and -0.18. Doubts: the film settled round the gas.", "r²SCAN+rVV10": -0.18, "rev-vdW-DF2": -0.19, "PBE0-D3(BJ)": -0.22, "r²SCAN": 0.07}, {"member": "Xe", "note": "In 5 of 5 cells, r²SCAN+rVV10 gives -0.15, -0.27, -0.30, -0.09 and -0.17. Doubts: the film settled round the gas.", "rev-vdW-DF2": -0.19, "r²SCAN": 0.18}, {"member": "H₂", "note": "In 5 of 5 cells, r²SCAN+rVV10 gives -0.12, -0.12, -0.10, -0.11 and -0.11.", "rev-vdW-DF2": -0.13, "r²SCAN": -0.03}, {"member": "HF", "note": "In 5 of 5 cells, r²SCAN+rVV10 gives -0.48, -0.45, -0.55, -0.44 and -0.61.", "rev-vdW-DF2": -0.42, "PBE0-D3(BJ)": -0.39, "r²SCAN": -0.34}, {"member": "H₂O", "note": "In 5 of 5 cells, r²SCAN+rVV10 gives -0.56, -0.56, -0.54, -0.51 and -0.66.", "rev-vdW-DF2": -0.5, "r²SCAN": -0.38}, {"member": "NH₃", "note": "Doubts: the film settled round the gas.", "rev-vdW-DF2": -0.64}, {"member": "CH₄", "note": "In 5 of 5 cells, r²SCAN+rVV10 gives -0.24, -0.29, -0.30, -0.23 and -0.21. Doubts: the film settled round the gas.", "r²SCAN+rVV10": -0.24, "rev-vdW-DF2": -0.24}, {"member": "CO", "note": "In 5 of 5 cells, r²SCAN+rVV10 gives -0.29, -0.31, -0.27, -0.21 and -0.25. Doubts: the film settled round the gas.", "r²SCAN+rVV10": -0.27, "rev-vdW-DF2": -0.27, "r²SCAN": -0.06}, {"member": "N₂", "note": "In 5 of 5 cells, r²SCAN+rVV10 gives -0.19, -0.23, -0.23, -0.15 and -0.20. Doubts: the film settled round the gas.", "r²SCAN+rVV10": -0.2, "rev-vdW-DF2": -0.19}, {"member": "O₂", "note": "In 5 of 5 cells, r²SCAN+rVV10 gives -0.23, -0.26, -0.26, -0.24 and -0.25.", "PBE0-D3(BJ)": -0.18, "r²SCAN": -0.05}, {"member": "HCl", "note": "In 5 of 5 cells, r²SCAN+rVV10 gives -0.42, -0.47, -0.45, -0.37 and -0.46. Doubts: the film settled round the gas.", "rev-vdW-DF2": -0.46, "PBE0-D3(BJ)": -0.49, "r²SCAN": -0.21}, {"member": "CO₂", "note": "In 5 of 5 cells, r²SCAN+rVV10 gives -0.44, -0.41, -0.48, -0.27 and -0.37. Doubts: the film settled round the gas.", "rev-vdW-DF2": -0.38, "r²SCAN": -0.13}, {"member": "Cl₂", "note": "In 5 of 5 cells, r²SCAN+rVV10 gives -0.32, -0.60, -0.70, -0.50 and -0.67. Doubts: the gas sometimes reacted with the film in DFT, and often in the learned potential; the gas is partly an ion.", "PBE0-D3(BJ)": -0.5, "r²SCAN": -0.2}]}, {"quantity": "the barrier to permeation, which is the highest energy on the lowest endless path minus the free gas's, in eV", "methods_and_checks": ["Plane-wave PAW DFT in VASP 6.6.1, at Γ, as medians over up to five periodic amorphous cells of about 100 to 150 atoms, each with one whole, neutral molecule or atom of the gas. The cells were quenched by a learned potential, or built by bond switching with an assumed chemistry, and then relaxed by DFT. A learned potential proposed the sites and paths, with N₂ standing in for O₂ and NO, and r²SCAN+rVV10 converged those that decide. The other methods are single points at its structures, and r²SCAN alone lacks long-range dispersion. There is no zero-point or thermal term. Only the whole gas is followed. One that reacts with a film may be held more tightly, or pass through in another form, which these values leave out. r²SCAN+rVV10's medians, with zero-point energy, were compared with measurements by marks that were set beforehand. Plain, melt-quenched amorphous SiO₂ passes, against silica glass. For He, Ne, H₂, O₂, Ar and N₂ the barriers to diffusion are off by 0.11 eV (14%) on average, and the permeabilities, at 200 to 1,000 °C, by a factor of 5. With Kr too, the permeabilities' activation energies are off by 0.16 eV (19%). Ar's barriers are too high, and O₂'s and N₂'s too low. SiO₂ of ordinary density that was built by bond switching is too open: its permeabilities are about 30 times too high, and their activation energies just miss their mark of 25%. A looser set of four barriers to diffusion, whose real films may differ from these cells, is off by 44%, and misses its mark of 35%. He's in amorphous ZrSiO₄ is within 1%, and water's is too low by under 10% in SiO₂ and by about a quarter in porous SiCOH, but H₂'s in hydrogenated carbon is six times too high. Against membranes that probably have pores or defects, with no mark, the activation energies of He and H₂ in SiC:H are six to eight times too high, and in the most methylated SiCOH, He's is about 20% too high and CO₂'s a third of the measured one. So a deposited film may pass a gas far more easily than these cells do. No other member was checked."], "members": [{"member": "He", "note": "In 5 of 5 cells, r²SCAN+rVV10 gives 0.40, 0.28, 0.24, 0.32 and 0.21.", "rev-vdW-DF2": 0.31, "r²SCAN": 0.32}, {"member": "Ne", "note": "In 5 of 5 cells, r²SCAN+rVV10 gives 0.47, 0.31, 0.26, 0.35 and 0.20.", "r²SCAN+rVV10": 0.31, "PBE0-D3(BJ)": 0.39}, {"member": "Kr", "note": "Doubts: the film settled round the gas; a cell's value may be too low.", "rev-vdW-DF2": 0.92, "r²SCAN": 1.19}, {"member": "Xe", "note": "Doubts: a relaxation failed; the film settled round the gas.", "rev-vdW-DF2": 1.21, "r²SCAN": 1.61}, {"member": "H₂", "note": "In 5 of 5 cells, r²SCAN+rVV10 gives 0.42, 0.30, 0.23, 0.33 and 0.19.", "rev-vdW-DF2": 0.32, "PBE0-D3(BJ)": 0.22, "r²SCAN": 0.38}, {"member": "HF", "note": "In 5 of 5 cells, r²SCAN+rVV10 gives 0.15, -0.02, -0.05, -0.01 and -0.19. Doubts: a lower path may have been missed; a relaxation failed.", "rev-vdW-DF2": 0.05, "r²SCAN": 0.1}, {"member": "H₂O", "note": "In 5 of 5 cells, r²SCAN+rVV10 gives 0.23, 0.04, 0.01, 0.11 and -0.08. Doubts: a lower path may have been missed; a cell's value may be too low.", "rev-vdW-DF2": 0.05, "r²SCAN": 0.21}, {"member": "NH₃", "note": "In 5 of 5 cells, r²SCAN+rVV10 gives 0.30, 0.25, 0.16, 0.30 and 0.01. Doubts: a lower path may have been missed; the film settled round the gas; a cell's value may be too low.", "rev-vdW-DF2": 0.22}, {"member": "CH₄", "note": "In 5 of 5 cells, r²SCAN+rVV10 gives 0.99, 0.88, 0.71, 0.84 and 0.53. Doubts: a lower path may have been missed; a cell's value is only a lower bound; the film settled round the gas.", "rev-vdW-DF2": 0.87, "r²SCAN": 1.1}, {"member": "CO", "note": "In 5 of 5 cells, r²SCAN+rVV10 gives 0.79, 0.51, 0.41, 0.55 and 0.35. Doubts: a lower path may have been missed; the film settled round the gas; a cell's value may be too low; a relaxation failed.", "PBE0-D3(BJ)": 0.49}, {"member": "N₂", "note": "In 5 of 5 cells, r²SCAN+rVV10 gives 0.89, 0.63, 0.54, 0.67 and 0.45. Doubts: the film settled round the gas."}, {"member": "O₂", "note": "In 5 of 5 cells, r²SCAN+rVV10 gives 0.61, 0.40, 0.33, 0.43 and 0.23.", "PBE0-D3(BJ)": 0.52}, {"member": "HCl", "note": "In 5 of 5 cells, r²SCAN+rVV10 gives 0.75, 0.51, 0.33, 0.51 and 0.25. Doubts: a lower path may have been missed; a cell's value is only a lower bound; the film settled round the gas; a cell's value may be too low.", "rev-vdW-DF2": 0.5}, {"member": "CO₂", "note": "In 5 of 5 cells, r²SCAN+rVV10 gives 0.88, 0.41, 0.28, 0.73 and 0.17. Doubts: the film settled round the gas.", "PBE0-D3(BJ)": 0.37}]}, {"quantity": "the barrier to diffusion, which is the highest energy on the lowest endless path minus the lowest site's, in eV", "methods_and_checks": ["Plane-wave PAW DFT in VASP 6.6.1, at Γ, as medians over up to five periodic amorphous cells of about 100 to 150 atoms, each with one whole, neutral molecule or atom of the gas. The cells were quenched by a learned potential, or built by bond switching with an assumed chemistry, and then relaxed by DFT. A learned potential proposed the sites and paths, with N₂ standing in for O₂ and NO, and r²SCAN+rVV10 converged those that decide. The other methods are single points at its structures, and r²SCAN alone lacks long-range dispersion. There is no zero-point or thermal term. Only the whole gas is followed. One that reacts with a film may be held more tightly, or pass through in another form, which these values leave out. r²SCAN+rVV10's medians, with zero-point energy, were compared with measurements by marks that were set beforehand. Plain, melt-quenched amorphous SiO₂ passes, against silica glass. For He, Ne, H₂, O₂, Ar and N₂ the barriers to diffusion are off by 0.11 eV (14%) on average, and the permeabilities, at 200 to 1,000 °C, by a factor of 5. With Kr too, the permeabilities' activation energies are off by 0.16 eV (19%). Ar's barriers are too high, and O₂'s and N₂'s too low. SiO₂ of ordinary density that was built by bond switching is too open: its permeabilities are about 30 times too high, and their activation energies just miss their mark of 25%. A looser set of four barriers to diffusion, whose real films may differ from these cells, is off by 44%, and misses its mark of 35%. He's in amorphous ZrSiO₄ is within 1%, and water's is too low by under 10% in SiO₂ and by about a quarter in porous SiCOH, but H₂'s in hydrogenated carbon is six times too high. Against membranes that probably have pores or defects, with no mark, the activation energies of He and H₂ in SiC:H are six to eight times too high, and in the most methylated SiCOH, He's is about 20% too high and CO₂'s a third of the measured one. So a deposited film may pass a gas far more easily than these cells do. No other member was checked."], "members": [{"member": "He", "note": "In 5 of 5 cells, r²SCAN+rVV10 gives 0.42, 0.31, 0.26, 0.35 and 0.22.", "r²SCAN+rVV10": 0.31, "rev-vdW-DF2": 0.36, "PBE0-D3(BJ)": 0.29, "r²SCAN": 0.31}, {"member": "Ne", "note": "In 5 of 5 cells, r²SCAN+rVV10 gives 0.61, 0.44, 0.38, 0.49 and 0.32.", "r²SCAN+rVV10": 0.44, "rev-vdW-DF2": 0.49}, {"member": "Kr", "note": "Doubts: the film settled round the gas; a cell's value may be too low."}, {"member": "Xe", "note": "Doubts: a relaxation failed; the film settled round the gas.", "r²SCAN+rVV10": 1.33, "rev-vdW-DF2": 1.3, "PBE0-D3(BJ)": 1.29, "r²SCAN": 1.33}, {"member": "H₂", "note": "In 5 of 5 cells, r²SCAN+rVV10 gives 0.54, 0.42, 0.33, 0.44 and 0.30.", "r²SCAN+rVV10": 0.42, "PBE0-D3(BJ)": 0.37, "r²SCAN": 0.42}, {"member": "HF", "note": "In 5 of 5 cells, r²SCAN+rVV10 gives 0.62, 0.43, 0.51, 0.44 and 0.43. Doubts: a lower path may have been missed; a relaxation failed.", "r²SCAN+rVV10": 0.44, "PBE0-D3(BJ)": 0.42, "r²SCAN": 0.44}, {"member": "H₂O", "note": "In 5 of 5 cells, r²SCAN+rVV10 gives 0.79, 0.60, 0.54, 0.62 and 0.58. Doubts: a lower path may have been missed; a cell's value may be too low.", "rev-vdW-DF2": 0.52, "PBE0-D3(BJ)": 0.57}, {"member": "NH₃", "note": "Doubts: a lower path may have been missed; the film settled round the gas; a cell's value may be too low.", "PBE0-D3(BJ)": 0.91, "r²SCAN": 0.98}, {"member": "CH₄", "note": "Doubts: a lower path may have been missed; a cell's value is only a lower bound; the film settled round the gas.", "PBE0-D3(BJ)": 1.04}, {"member": "CO", "note": "Doubts: a lower path may have been missed; the film settled round the gas; a cell's value may be too low; a relaxation failed."}, {"member": "N₂", "note": "Doubts: the film settled round the gas.", "r²SCAN": 0.81}, {"member": "O₂", "note": "In 5 of 5 cells, r²SCAN+rVV10 gives 0.83, 0.66, 0.59, 0.67 and 0.48.", "rev-vdW-DF2": 0.69, "PBE0-D3(BJ)": 0.7}, {"member": "HCl", "note": "Doubts: a lower path may have been missed; a cell's value is only a lower bound; the film settled round the gas; a cell's value may be too low.", "rev-vdW-DF2": 0.92, "r²SCAN": 0.87}, {"member": "CO₂", "note": "In 5 of 5 cells, r²SCAN+rVV10 gives 1.32, 0.83, 0.76, 1.00 and 0.55. Doubts: the film settled round the gas."}]}]}